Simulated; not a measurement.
{"formula": "Ag3ZrF8", "space_group": "Pm-3m", "property": "magnetic ordering temperature, exchange couplings and magnons", "method": {"name": "r²SCAN linear response, with a classical Monte Carlo", "program": "The DFT code and UppASD 6.0.2"}, "notes": ["These values belong to the calculated collinear order, which may well not be the real one, and another order would have others.", "The spins are turned slightly, with all the electrons free to relax, and the energy is mapped on E = −Σ J e·e over pairs of unit vectors, so a positive J favours parallel spins.", "The Curie–Weiss temperature is much rougher than an ordering temperature, and can have the wrong sign where couplings compete.", "A coupling's neighbours are the number of such pairs that an atom of its first site has, on average.", "The remaining notes are on the crystal's structure and ground state.", "Without a U, r²SCAN can turn an insulating oxide or halide with moments into a metal.", "r²SCAN can give a metal moments that are too large, or that the real one lacks, and can choose the wrong order."], "caution": "Some of these results are doubtful; see the notes after them.", "values": {"curie_temperature_K": 68, "mean_field_temperature_K": 86, "curie_weiss_temperature_K": 86, "model_keeps_the_order": true, "magnon_bandwidth_meV": 205, "spin_wave_stiffness_meV_Å2": 431, "exchange_stiffness_pJ_per_m": 1.1, "mean_spins_with_what_they_induce_μB": {"Ag": 0.33}, "chief_couplings": [{"pair": "Ag–Ag", "distance_Å": 3.85, "neighbours": 8, "J_meV": 1.66}, {"pair": "Ag–Ag", "distance_Å": 5.45, "neighbours": 4, "J_meV": 2.53}, {"pair": "Ag–Ag", "distance_Å": 5.45, "neighbours": 2, "J_meV": -0.25}, {"pair": "Ag–Ag", "distance_Å": 6.67, "neighbours": 16, "J_meV": -0.03}, {"pair": "Ag–Ag", "distance_Å": 7.7, "neighbours": 4, "J_meV": -0.11}, {"pair": "Ag–Ag", "distance_Å": 7.7, "neighbours": 8, "J_meV": 0.1}]}, "structure": {"cell": {"a": 5.447}, "sites": [["Ag", "3c", 0, 0.5, 0.5], ["Zr", "1a", 0, 0, 0], ["F", "8g", 0.2268, 0.2268, 0.2268]], "relaxed_in": "r²SCAN", "starting_structure": "a calculated one from the Alexandria database"}, "ground_state": {"method": "r²SCAN", "program": "dft", "energy_above_hull_meV_per_atom": 58, "magnetic_order": "ferromagnetic"}, "notes_on_the_results": {"notes": ["No d or f shell in it has a moment of over 0.25 μB, so the model takes the atoms with the largest moments for its spins. Such moments needn't act as rigid spins, so its temperatures may be far off.", "An oxide or a halide without a gap is often a false metal, whose couplings can be far from the real crystal's.", "In this calculation it is a metal. Divalent silver is like divalent copper, for which KCuF₃ came out over four times too warm, and it has hardly been tested here.", "All of one atom's couplings add up to: Ag +22.1 meV. The model fades them out between 12 and 24 Å, and each sum is of the faded ones, though the chief couplings are given whole.", "In the model this order is stable against every small turn, so no spiral, canting or other order lies lower.", "Moments this small change their size as they turn, which the model leaves out, so the temperatures may be wrong by a factor of two or more.", "The magnons are from linear spin-wave theory without anisotropy. The higher magnons would be broadened by the electrons' spin flips. The model holds these small moments at a fixed size, so its magnons may be far off.", "The response is on a k-mesh of 729 points, with a smearing of 0.1 eV.", "A metal's distant couplings converge slowly. In our test on 142 metals of up to 16 atoms, by the force theorem, a k-mesh 1.5 times as fine, with the couplings faded out by 36 Å, changed the mean-field temperature by a median 1%. It changed those stiffnesses and magnon speeds that we would give as values by a median 3%, and one in ten by over 14%, and it reversed the order's stability against small turns in 9 of the metals.", "The remaining notes are on the crystal's structure and ground state.", "The Ag ions lie on a symmetry axis and, by a rough count from the net moment, may have their d level partly filled. Uniform strains that split it led to no clearly lower state, but no run started from a Jahn–Teller distortion that alternates from ion to ion. So r²SCAN could have missed a gap that needs such a distortion, or an order of the orbitals or charges.", "The ground state's Fermi level lies about 0.1 eV below a gap of about 3.2 eV, with 1 hole between them for every 12 atoms."]}, "run_times": {"this_property": ["r²SCAN single point (12 atoms, 5×5×5 k-mesh, spin-polarised, light settings): 8 s on 4 vCPUs (AMD EPYC).", "r²SCAN single point with exchange couplings (12 atoms, 9×9×9 k-mesh, spin-polarised): 2.3 min on 8 vCPUs (Intel Xeon).", "UppASD, classical Heisenberg Monte Carlo temperature scan with the model's ground state and spin waves (3 spins and 1,614 couplings per cell, supercells of some thousands of spins): 2.5 min on 2 vCPUs (AMD EPYC).", "Together these used 24 vCPU-minutes."]}}